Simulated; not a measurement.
{"material": "amorphous Hf₀.₈La₀.₂O₁.₉ on GaN", "family": "amorphous insulators on GaN and silicon carbide", "design": {"channel": "GaN", "host": "Hf", "guest": "La", "share": 0.2, "nitrogen": 0}, "what": "one cell of amorphous Hf₀.₈La₀.₂O₁.₉", "formula": "Hf24La6O57", "method": "Quenched from the melt with the learned potential PET-MAD, which also gave the vibrations, and relaxed with its cell in r²SCAN (our DFT code). The gap with vibrations is from one snapshot, so its difference from the gap at rest is noisy. A gap is at Γ. It passes over one filled level for every 20 anions, and up to as many empty ones that are spread over fewer than ten atoms. The optical permittivity is from r²SCAN in VASP.", "check_against_measurements": {"summary": "Barriers for holes were compared with 18 photoemission values from three groups, mostly of simple oxides on GaN. A change of insulator within one group's values was 0.63 eV off, against 1.03 eV for predicting no change, but among the metal oxides alone it was hardly better than predicting no change. Barriers for electrons failed the same check (1.6 eV off, no better than no change), and oxynitrides, the interface's own dipole and the other properties are unchecked.", "properties": {"barrier for holes": {"bar": "missed, with an error in a change of 0.63 eV, where 0.5 was allowed and predicting no change gives 1.03", "least_change_taken_as_resolved": "0.65 eV"}}, "failed": {"barrier for electrons": "an error in a change of 1.63 eV, against a bar of 0.50 and 1.60 for predicting no change"}}, "known_limit": "Against 12 measured cases on GaN and SiC, ten of this method's conduction edges were within about 0.8 eV, as often high as low. MgO's was about 3 eV too low, and that of an oxide of Al and Ti 1.5 eV too high. So a change in the barrier for electrons between insulators was no better than predicting none.", "caveats": ["By our own rule, a cell is partly crystallised if its cations' strongest Bragg peak is over half a perfect crystal's. Glassy ones have 0.15 to 0.4 of it, and some lie between.", "The hybrid's gaps of these glasses can miss those of real films by about 2 eV either way. Silica's is 9.9 eV against a measured 8.9 (Afanas'ev and Stesmans, 2000), and MgO's barriers on GaN are 2.3 eV for holes and 0.1 for electrons, against a measured 1.2 and 2.8 (Supardan and colleagues, 2019)."], "quench_ps": 14.1, "partly_crystallised": false, "density_g_cm3": 8.092, "optical_permittivity_zz": 3.993, "gap_ev": {"r2scan": 4.745, "hse06": 5.828, "dielectric_dependent_pbe0": 6.583, "dielectric_dependent_pbe0_with_vibrations": 6.443}, "cations": {"Hf": {"anions_around": 6.042, "median_bond_angstrom": 2.093}, "La": {"anions_around": 7.5, "median_bond_angstrom": 2.565}}, "largest_force_left_ev_angstrom": 0.032, "structure_from_learned_potential": {"lattice_angstrom": [[10.704, 0.0, 0.0], [0.0, 10.704, 0.0], [0.0, 0.0, 10.704]], "sites_fractional": [["O", 0.2045, 0.7255, 0.1633], ["O", 0.1425, 0.6743, 0.4331], ["Hf", 0.1634, 0.5013, 0.366], ["O", 0.316, 0.4434, 0.241], ["Hf", 0.3174, 0.8481, 0.815], ["O", 0.7771, 0.0607, 0.0465], ["Hf", 0.6814, 0.4193, 0.9334], ["O", 0.9982, 0.2582, 0.6506], ["O", 0.4226, 0.9578, 0.6827], ["Hf", 0.6033, 0.1954, 0.4735], ["O", 0.2043, 0.329, 0.4473], ["O", 0.5964, 0.9426, 0.8794], ["Hf", 0.6152, 0.9852, 0.703], ["O", 0.812, 0.5419, 0.2963], ["Hf", 0.8738, 0.8972, 0.0498], ["O", 0.6908, 0.1422, 0.3071], ["O", 0.9299, 0.8552, 0.4764], ["O", 0.4778, 0.4744, 0.6905], ["O", 0.1484, 0.0918, 0.4719], ["O", 0.6475, 0.9938, 0.5061], ["O", 0.5655, 0.275, 0.975], ["O", 0.6828, 0.8377, 0.332], ["O", 0.6232, 0.5314, 0.4665], ["O", 0.2189, 0.6965, 0.8898], ["O", 0.4742, 0.9655, 0.2244], ["Hf", 0.5932, 0.6277, 0.6268], ["Hf", 0.1855, 0.0591, 0.0069], ["La", 0.4051, 0.7826, 0.1246], ["Hf", 0.8977, 0.4664, 0.1427], ["O", 0.8086, 0.0198, 0.7202], ["O", 0.342, 0.1939, 0.0785], ["O", 0.4387, 0.0844, 0.4566], ["Hf", 0.3388, 0.38, 0.5978], ["O", 0.4954, 0.4925, 0.9613], ["O", 0.088, 0.2115, 0.9752], ["O", 0.8973, 0.7587, 0.1761], ["La", 0.5482, 0.0709, 0.0417], ["Hf", 0.8102, 0.9674, 0.4018], ["La", 0.0942, 0.8602, 0.301], ["O", 0.663, 0.581, 0.8113], ["Hf", 0.7169, 0.6931, 0.2127], ["Hf", 0.3699, 0.5608, 0.8353], ["O", 0.3372, 0.5399, 0.4681], ["O", 0.4716, 0.3257, 0.4607], ["O", 0.8408, 0.7983, 0.8926], ["O", 0.9865, 0.5185, 0.9778], ["O", 0.8035, 0.6237, 0.6013], ["O", 0.1883, 0.0298, 0.1965], ["Hf", 0.8299, 0.1734, 0.1885], ["O", 0.0472, 0.9313, 0.0128], ["O", 0.3941, 0.6964, 0.699], ["Hf", 0.0237, 0.2419, 0.4633], ["O", 0.6647, 0.798, 0.6983], ["O", 0.6639, 0.811, 0.076], ["Hf", 0.4134, 0.3666, 0.0767], ["O", 0.7532, 0.3222, 0.5267], ["O", 0.3454, 0.9433, 0.9811], ["O", 0.5382, 0.3583, 0.2161], ["O", 0.4587, 0.7314, 0.9154], ["O", 0.302, 0.2174, 0.6719], ["O", 0.8031, 0.3325, 0.8124], ["O", 0.2042, 0.0157, 0.8037], ["O", 0.5327, 0.6359, 0.2366], ["Hf", 0.6537, 0.7514, 0.8947], ["O", 0.2598, 0.468, 0.984], ["La", 0.3043, 0.165, 0.3048], ["O", 1.0, 0.4447, 0.4625], ["Hf", 0.8163, 0.2045, 0.6766], ["O", 0.3146, 0.8662, 0.3994], ["La", 0.908, 0.8073, 0.6836], ["O", 0.8756, 0.122, 0.491], ["O", 0.743, 0.5582, 0.0604], ["O", 0.2017, 0.8425, 0.6441], ["O", 0.234, 0.4701, 0.7269], ["Hf", 0.2599, 0.0462, 0.625], ["Hf", 0.8169, 0.4913, 0.4774], ["La", 0.0676, 0.3555, 0.8368], ["Hf", 0.143, 0.6018, 0.0391], ["O", 0.9093, 0.0052, 0.2444], ["Hf", 0.5061, 0.9095, 0.3997], ["O", 0.9546, 0.2843, 0.2777], ["O", 0.0724, 0.515, 0.2026], ["O", 0.6197, 0.1743, 0.6625], ["O", 0.4985, 0.7465, 0.4981], ["Hf", 0.4835, 0.485, 0.3392], ["O", 0.8049, 0.323, 0.0721], ["Hf", 0.3016, 0.7296, 0.5274]]}, "structure_after_r2scan": {"lattice_angstrom": [[10.741, -0.096, 0.239], [-0.096, 10.627, -0.268], [0.239, -0.268, 10.852]], "sites_fractional": [["O", 0.2018, 0.7193, 0.1673], ["O", 0.1373, 0.6654, 0.4341], ["Hf", 0.1538, 0.4917, 0.3569], ["O", 0.3085, 0.4432, 0.2361], ["Hf", 0.3117, 0.849, 0.8092], ["O", 0.808, 0.0531, 0.0561], ["Hf", 0.6628, 0.4391, 0.9061], ["O", 0.998, 0.2658, 0.6551], ["O", 0.4259, 0.965, 0.7004], ["Hf", 0.5941, 0.1968, 0.4897], ["O", 0.2038, 0.3355, 0.4565], ["O", 0.6053, 0.9644, 0.8995], ["Hf", 0.6119, 0.0017, 0.7229], ["O", 0.7971, 0.5437, 0.2893], ["Hf", 0.8762, 0.8761, 0.047], ["O", 0.6744, 0.1302, 0.3312], ["O", 0.9146, 0.8686, 0.4665], ["O", 0.4715, 0.4798, 0.6844], ["O", 0.1573, 0.0789, 0.482], ["O", 0.64, 0.9957, 0.5208], ["O", 0.5689, 0.2876, 0.9769], ["O", 0.6786, 0.8416, 0.3253], ["O", 0.6117, 0.5304, 0.4588], ["O", 0.2131, 0.6976, 0.8951], ["O", 0.4787, 0.9885, 0.2351], ["Hf", 0.5858, 0.6361, 0.6206], ["Hf", 0.206, 0.0568, 0.0048], ["La", 0.3925, 0.8139, 0.1289], ["Hf", 0.8884, 0.4746, 0.1299], ["O", 0.8074, 0.0355, 0.718], ["O", 0.3266, 0.1987, 0.0709], ["O", 0.4205, 0.0782, 0.4833], ["Hf", 0.3294, 0.3848, 0.5947], ["O", 0.4799, 0.4952, 0.9506], ["O", 0.0763, 0.2044, 0.0008], ["O", 0.8965, 0.7251, 0.1517], ["La", 0.6153, 0.1253, 0.1048], ["Hf", 0.8001, 0.9862, 0.3921], ["La", 0.0915, 0.8559, 0.3121], ["O", 0.6529, 0.5956, 0.8011], ["Hf", 0.7025, 0.6888, 0.2107], ["Hf", 0.3627, 0.5673, 0.8332], ["O", 0.3347, 0.5381, 0.4643], ["O", 0.4628, 0.3204, 0.4563], ["O", 0.8404, 0.8018, 0.8804], ["O", 0.9889, 0.5079, 0.9692], ["O", 0.7924, 0.6271, 0.5863], ["O", 0.2176, 0.9968, 0.1867], ["Hf", 0.958, 0.1485, 0.1364], ["O", 0.0411, 0.957, 0.027], ["O", 0.3834, 0.6979, 0.6925], ["Hf", 0.0378, 0.2274, 0.4667], ["O", 0.657, 0.8115, 0.6994], ["O", 0.6716, 0.8036, 0.0741], ["Hf", 0.405, 0.3674, 0.0689], ["O", 0.7376, 0.3297, 0.5359], ["O", 0.346, 0.9385, 0.972], ["O", 0.5168, 0.3348, 0.2129], ["O", 0.4549, 0.7362, 0.9072], ["O", 0.2822, 0.2303, 0.6827], ["O", 0.8039, 0.3381, 0.8224], ["O", 0.2049, 0.0203, 0.8118], ["O", 0.524, 0.6278, 0.2311], ["Hf", 0.6432, 0.7746, 0.8906], ["O", 0.2516, 0.4634, 0.9787], ["La", 0.3051, 0.1562, 0.3025], ["O", 0.9819, 0.4214, 0.4342], ["Hf", 0.8132, 0.2177, 0.6746], ["O", 0.3232, 0.8486, 0.3844], ["La", 0.8939, 0.8223, 0.6676], ["O", 0.8737, 0.1346, 0.49], ["O", 0.7289, 0.5331, 0.0518], ["O", 0.2076, 0.8536, 0.6354], ["O", 0.2241, 0.4787, 0.7264], ["Hf", 0.2727, 0.0508, 0.626], ["Hf", 0.8041, 0.488, 0.4636], ["La", 0.0821, 0.3415, 0.8353], ["Hf", 0.1379, 0.5993, 0.0396], ["O", 0.9169, 0.9863, 0.2439], ["Hf", 0.5079, 0.9148, 0.4044], ["O", 0.064, 0.2062, 0.2801], ["O", 0.0607, 0.5069, 0.199], ["O", 0.6147, 0.186, 0.6779], ["O", 0.4979, 0.7538, 0.5002], ["Hf", 0.4759, 0.4777, 0.3351], ["O", 0.8487, 0.2971, 0.1408], ["Hf", 0.3008, 0.7268, 0.5199]]}, "run_times": ["r²SCAN and HSE06 on the channel's crystal in our DFT code (4 atoms): 11 s on 16 vCPUs (Intel Xeon).", "melt, quench and vibrations of the glass with PET-MAD, 6 runs (87 atoms): 775 to 842 s each on 4 vCPUs (Intel Xeon).", "r²SCAN relaxation of the glass in our DFT code, 6 runs (87 atoms): 113 to 552 s each on 16 vCPUs (AMD EPYC, Intel Xeon).", "levels of the glass in our DFT code, once with HSE06 and twice with dielectric-dependent PBE0, 6 runs (87 atoms): 281 to 565 s each on 16 vCPUs (AMD EPYC).", "melt and quench of the insulator on the channel with PET-MAD, 10 runs (293 atoms): 813 to 1,729 s each on 16 vCPUs (AMD EPYC, Intel Xeon).", "r²SCAN relaxation of the stack in our DFT code, 10 runs (383 atoms): 530 to 1,262 s each on 16 vCPUs (AMD EPYC, Intel Xeon)."]}